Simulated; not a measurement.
{"formula": "Zr2PdPt5", "space_group": "Pbam", "property": "Bader charges", "method": {"name": "r²SCAN, with Bader's analysis of the density", "program": "our DFT code", "known_error": "In our tests on over 100 crystals, our DFT code's and VASP's mean charges of an element differed by 0.01 e in the median, and by about 0.3 e at most, in perchlorates, where our DFT code's match a calculation with all the electrons."}, "notes": ["A Bader charge is not an oxidation state: in a salt it's usually smaller, and in an alloy it also counts how the atoms share the space.", "Our own script averages the atoms' charges, and gives any maximum of the density on a bond between two like atoms of a non-metal or metalloid to those atoms.", "Electrons between the atoms, as in an electride, count as an atom's unless the density has a maximum there.", "The values leave out spin–orbit coupling."], "values": {"mean_charges_e": {"Zr": 1.95, "Pd": -0.35, "Pt": -0.71}, "mean_basin_volumes_Å3": {"Zr": 11.6, "Pd": 15.8, "Pt": 18.1}}, "structure": {"cell": {"a": 5.677, "b": 11.359, "c": 4.023}, "sites": [["Zr", "4g", 0.2491, 0.375, 0], ["Pd", "2b", 0, 0, 0.5], ["Pt", "2d", 0, 0.5, 0.5], ["Pt", "4g", 0.2494, 0.1244, 0], ["Pt", "4h", 0.0002, 0.7498, 0.5]], "relaxed_in": "r²SCAN", "starting_structure": "a calculated one from the Alexandria database"}, "ground_state": {"method": "r²SCAN", "program": "our DFT code", "energy_above_hull_meV_per_atom": 6, "magnetic_order": "none"}, "run_times": {"this_property": ["Our DFT code, r²SCAN single point with Bader charges (16 atoms, 324 k-points): 27 s on 16 vCPUs (Intel Xeon)."]}}